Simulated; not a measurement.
{"formula": "Pr2Zr2O7", "space_group": "Fd-3m", "property": "lattice thermal conductivity", "of": {"temperature_K": 600}, "method": {"name": "the phonons' Boltzmann equation with three-phonon, four-phonon and isotope scattering, and wave-like tunnelling between branches, on forces from r²SCAN", "program": "Our DFT code, phono3py 4.13 and FourPhonon 1.3, with our own scripts for the force constants", "known_error": "In our tests near 300 K, some in PBEsol, crystals that were too anharmonic for this method or had imaginary modes came out at 0.3 to 4 times the measured value."}, "notes": ["The crystal is taken as perfectly ordered, and any mixing of its elements on one kind of site, as in a solid solution, would usually lower the conductivity, and greatly if their masses differ widely.", "Wavevectors q are in the reciprocal axes of the conventional cell.", "Our tests of these vibrations against measurement had no crystal with a partly filled 4f shell in the core.", "The remaining notes are on the crystal's structure and ground state.", "Pr is calculated as trivalent, with its 4f electrons held in the core, so their moment and levels are left out. Its PAW file is pslibrary's, regenerated with an added f projector that was set by agreement with VASP.", "Pr's filled 4f level can really lie above the anions' bands, and narrow the gap greatly.", "The gap in r²SCAN is usually too narrow, unless a real 4f level lies inside it."], "caution": "Some of these results are doubtful; see the notes after them.", "values": {"conductivity_W_per_m_K": null}, "structure": {"origin_choice": 2, "cell": {"a": 10.764}, "sites": [["Pr", "16c", 0, 0, 0], ["Zr", "16d", 0.5, 0.5, 0.5], ["O", "8a", 0.125, 0.125, 0.125], ["O", "48f", 0.4171, 0.125, 0.125]], "relaxed_in": "r²SCAN", "starting_structure": "a calculated one from the Materials Project"}, "ground_state": {"method": "r²SCAN", "program": "our DFT code", "energy_above_hull_meV_per_atom": 0, "magnetic_order_without_4f_moments": "none"}, "notes_on_the_results": {"notes": ["The conductivity isn't settled, since at 600 K the calculated widths of its phonons are on average 15.8% of their frequencies, counting none as over 100%, and we trust this perturbation theory only up to 8%. The fitted force constants give no imaginary phonon.", "The solution itself came to 1.28 W/(m K), as a mean over directions. That and the figures below may be far off, and count as no values. In our tests, crystals that were too anharmonic mostly came out at 0.4 to 0.9 times their measured conductivities, but CuI at 4 times. The force constants were fitted to the forces in 32 randomly displaced supercells, with Born charges found by perturbation theory in our DFT code with r²SCAN.", "The heat capacity is 2.75 MJ/(m³ K). In displacements as large as classical thermal motion's, the cubic forces are 20% of the harmonic ones. The strongest bonds set that figure, which says little of a loosely held atom. Over all the modes, most of which carry little heat, the phonons' widths are on average 15.8% of their frequencies. Four-phonon collisions make 23% of the scattering of those that carry the heat.", "Half of the heat is carried by phonons below 52 cm⁻¹, and nine tenths below 276, in a spectrum that reaches 752. Half is carried by free paths of over 11 nm, in modes that hold 0.17% of the heat capacity. Half is carried by phonons that are faster than 3.4 km/s, and half by those that live longer than 3.5 ps. These medians follow whichever modes still carry the heat, so more scattering can raise them.", "By frequency, in steps of 50 cm⁻¹ from zero, the shares of the heat are 35, 35, 7, 7, 4, 4, 2 and 2%, with 5% above 400. By branch, counted from the lowest at each wavevector, the first 6 carry 18, 18, 1, 1, 1 and 27%, and the other 60 together 34%.", "These are the 8 modes with the largest shares of the heat on this mesh of 343 wavevectors, each with its number of equivalent wavevectors, its frequency, speed and lifetime, and their joint share: branch 6 at q = (1/7, 1/7, 1/7), ×8, 52 cm⁻¹, 6.5 km/s, 3.5 ps, 14.9%; branch 2 at q = (1/7, 1/7, 1/7), ×8, 29 cm⁻¹, 3.4 km/s, 11 ps, 12.5%; branch 1 at q = (1/7, 1/7, 1/7), ×8, 29 cm⁻¹, 3.4 km/s, 11 ps, 12.5%; branch 6 at q = (2/7, 0, 0), ×6, 59 cm⁻¹, 6.1 km/s, 3.7 ps, 9.7%; branch 7 at q = (3/7, 1/7, 1/7), ×24, 91 cm⁻¹, 4.5 km/s, 0.66 ps, 2.8%; branch 1 at q = (2/7, 2/7, 0), ×12, 43 cm⁻¹, 2.6 km/s, 3.4 ps, 2.8%; branch 2 at q = (2/7, 0, 0), ×6, 33 cm⁻¹, 3.4 km/s, 3.2 ps, 2.6%; branch 1 at q = (2/7, 0, 0), ×6, 33 cm⁻¹, 3.4 km/s, 3.2 ps, 2.6%. The modes nearest Γ also stand for the longer waves that the mesh misses, so their shares, and those of the lowest frequencies, depend on the mesh. The four-phonon rates are sampled at random, so the lifetime and share of a mode that is scattered mostly that way can be far off.", "It would be 17% higher without four-phonon scattering, the same with one isotope of each element, and the same by relaxation times. Tunnelling between modes gives 56% of it, or 0.72 W/(m K), which is left out of the shares of the heat above. Our own correction for the longest sound waves, which phono3py's mesh samples poorly, gives 10% of the conductivity. In grains of 100 nm, whose walls scatter every phonon, it is 1.19 W/(m K), or 93% as much. That includes 0.72 W/(m K) of tunnelling, which was calculated again with the walls' scattering added to the modes' widths. Of the heat in those grains, tunnelling aside, half is carried below 59 cm⁻¹ and nine tenths below 306, and the lowest three branches carry 33%. Tunnelling isn't calculated again for the mean values without four-phonon scattering and with one isotope of each element, but is held at 0.72 W/(m K).", "By the fitted force constants, the lowest optical mode at Γ is 45 cm⁻¹, with 99% of its kinetic energy on Pr; and the lowest mode of the waves that double the cell, at L, is 48 cm⁻¹, moving the atoms mostly across the wavevector, with 100% of its kinetic energy on Pr. A mode can be low because its atoms are heavy, so these shares needn't show which atom is held most loosely.", "At 600 K its phonons are strongly damped. Heat then also shifts their frequencies, which is left out, and can change the value by a third or more. The 4f levels of Pr, which scatter phonons and hold heat in a real crystal, are left out.", "A separate calculation of its harmonic spectrum, by frozen waves, found no imaginary mode at its own wavevectors."]}, "run_times": {"this_property": ["Drawing of randomly displaced supercells: 1 s on 4 vCPUs (Intel Xeon).", "Our DFT code, r²SCAN single point, 24 runs: from 11 s (110 atoms, 2 k-points) to 43 s (110 atoms, 2×2×2 k-mesh) on 16 vCPUs, summing to 7.2 min.", "Our DFT code, r²SCAN single point, 12 runs: from 20 s to 33 s (both of those: 66 atoms, 4 k-points) on 4 vCPUs, summing to 5.3 min.", "Our DFT code, r²SCAN DFPT permittivity and Born charges with their ground state (22 atoms, 3×3×3 k-mesh, 4×4×4 k-mesh for the field's response in a reduced basis): 97 s on 16 vCPUs (AMD EPYC).", "phono3py and FourPhonon, phonon Boltzmann transport with three-phonon scattering and randomly sampled four-phonon processes, after a fit of force constants to given forces (22 atoms, 343 three-phonon q-points): 76 s on 16 vCPUs (AMD EPYC).", "Together these used 3.0 vCPU-hours."]}}